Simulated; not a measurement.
{"series": "The resistance that guests add to the Σ5 (310)[001] symmetric tilt boundary of Cu (fcc)", "what_changes": "the guest", "about": "These values are gathered from the members' own records, and the series may have further members that aren't given here. A pair of members is compared in the methods that have both. The methods disagree on it if two put it in opposite orders, each by more than any stated margin, and it's otherwise too close to tell if one is within that margin. Signs are counted likewise. A percentage is null where the mean size is within the margin. Agreement between methods doesn't show that they're right.", "quantities": [{"quantity": "the added specific resistance at 1.24 guests per nm², in fΩ m²", "methods_and_checks": [{"for": ["Ag", "Al", "B", "C", "Cl", "F", "H", "Mg", "N", "Ni", "O", "P", "S", "Sc", "Si", "Ta", "W", "Zn"], "about": "Landauer transmission from plane-wave DFT, in r²SCAN, PBEsol and LAK (the meta-GGA of Lebeda, Aschebrock and Kümmel), across one flat, ordered boundary that r²SCAN relaxed from potentials' proposals. The resistance leaves out the perfect crystals' ballistic one. We found no usable measurement of what a known amount of an impurity adds to a boundary's resistance. On elemental metals' clean boundaries this method missed its lab check, as in earlier studies, since real polycrystals resisted up to several times as much. The guests are an ordered array, relaxed from the lowest site that a dilute search found."}, {"for": ["Co", "Mn", "Mo", "Ru", "Ti"], "about": "The resistance leaves out the perfect crystals' ballistic one. We found no usable measurement of what a known amount of an impurity adds to a boundary's resistance. On elemental metals' clean boundaries this method missed its lab check, as in earlier studies, since real polycrystals resisted up to several times as much. The guests are an ordered array, relaxed from the lowest site that a dilute search found."}], "members": [{"member": "Ag", "note": "The clean boundary has 0.153 fΩ m² in r²SCAN.", "r²SCAN": 0.005, "PBEsol": 0.005, "LAK": 0.007}, {"member": "Al", "note": "The clean boundary has 0.153 fΩ m² in r²SCAN. In r²SCAN and PBEsol and LAK this cell or the clean one lacks the second, refined self-consistent run, so their difference is less sure.", "r²SCAN": -0.017, "PBEsol": -0.018, "LAK": -0.014}, {"member": "B", "note": "The clean boundary has 0.153 fΩ m² in r²SCAN. In r²SCAN and PBEsol and LAK this cell or the clean one lacks the second, refined self-consistent run, so their difference is less sure.", "r²SCAN": 0.02, "PBEsol": 0.018, "LAK": 0.023}, {"member": "C", "note": "The clean boundary has 0.153 fΩ m² in r²SCAN.", "r²SCAN": 0.148, "PBEsol": 0.143, "LAK": 0.155}, {"member": "Cl", "note": "The clean boundary has 0.153 fΩ m² in r²SCAN. In LAK this cell or the clean one lacks the second, refined self-consistent run, so their difference is less sure.", "r²SCAN": 0.165, "PBEsol": 0.161, "LAK": 0.167}, {"member": "Co", "r²SCAN": -0.002, "PBEsol": 0.085, "LDA": 0.101}, {"member": "F", "note": "The clean boundary has 0.153 fΩ m² in r²SCAN. In LAK this cell or the clean one lacks the second, refined self-consistent run, so their difference is less sure.", "r²SCAN": 0.107, "PBEsol": 0.104, "LAK": 0.109}, {"member": "H", "note": "The clean boundary has 0.153 fΩ m² in r²SCAN. In r²SCAN and PBEsol and LAK this cell or the clean one lacks the second, refined self-consistent run, so their difference is less sure.", "r²SCAN": 0.019, "PBEsol": 0.015, "LAK": 0.021}, {"member": "Mg", "note": "The clean boundary has 0.153 fΩ m² in r²SCAN. In r²SCAN and PBEsol and LAK this cell or the clean one lacks the second, refined self-consistent run, so their difference is less sure.", "r²SCAN": -0.004, "PBEsol": -0.004, "LAK": -0.006}, {"member": "Mn", "r²SCAN": 0.011, "PBEsol": 0.029, "LDA": 0.036}, {"member": "Mo", "r²SCAN": 0.223, "PBEsol": 0.265, "LDA": 0.267}, {"member": "N", "note": "The clean boundary has 0.153 fΩ m² in r²SCAN. In r²SCAN and PBEsol and LAK this cell or the clean one lacks the second, refined self-consistent run, so their difference is less sure.", "r²SCAN": 0.195, "PBEsol": 0.192, "LAK": 0.197}, {"member": "Ni", "note": "The clean boundary has 0.153 fΩ m² in r²SCAN. In r²SCAN the guest hardly binds to this boundary, if at all, so it wouldn't gather there. Its site lies 3.3 Å from the plane, inside a grain. In LAK this cell or the clean one lacks the second, refined self-consistent run, so their difference is less sure.", "r²SCAN": 0.017, "PBEsol": 0.017, "LAK": 0.018}, {"member": "O", "note": "The clean boundary has 0.153 fΩ m² in r²SCAN.", "r²SCAN": 0.154, "PBEsol": 0.151, "LAK": 0.155}, {"member": "P", "note": "The clean boundary has 0.153 fΩ m² in r²SCAN. In r²SCAN and PBEsol and LAK this cell or the clean one lacks the second, refined self-consistent run, so their difference is less sure.", "r²SCAN": 0.096, "PBEsol": 0.091, "LAK": 0.102}, {"member": "Ru", "r²SCAN": 0.118, "PBEsol": 0.161, "LDA": 0.163}, {"member": "S", "note": "The clean boundary has 0.153 fΩ m² in r²SCAN. In LAK this cell or the clean one lacks the second, refined self-consistent run, so their difference is less sure.", "r²SCAN": 0.146, "PBEsol": 0.141, "LAK": 0.15}, {"member": "Sc", "note": "The clean boundary has 0.153 fΩ m² in r²SCAN. In r²SCAN and PBEsol and LAK this cell or the clean one lacks the second, refined self-consistent run, so their difference is less sure.", "r²SCAN": 0.07, "PBEsol": 0.073, "LAK": 0.067}, {"member": "Si", "note": "The clean boundary has 0.153 fΩ m² in r²SCAN. In r²SCAN and PBEsol and LAK this cell or the clean one lacks the second, refined self-consistent run, so their difference is less sure.", "r²SCAN": 0.038, "PBEsol": 0.033, "LAK": 0.043}, {"member": "Ta", "note": "The clean boundary has 0.153 fΩ m² in r²SCAN. In r²SCAN and PBEsol and LAK this cell or the clean one lacks the second, refined self-consistent run, so their difference is less sure.", "r²SCAN": 0.204, "PBEsol": 0.206, "LAK": 0.198}, {"member": "Ti", "r²SCAN": 0.146, "PBEsol": 0.155, "LDA": 0.158}, {"member": "W", "note": "The clean boundary has 0.153 fΩ m² in r²SCAN. In r²SCAN and PBEsol and LAK this cell or the clean one lacks the second, refined self-consistent run, so their difference is less sure.", "r²SCAN": 0.254, "PBEsol": 0.258, "LAK": 0.252}, {"member": "Zn", "note": "The clean boundary has 0.153 fΩ m² in r²SCAN. In r²SCAN and PBEsol and LAK this cell or the clean one lacks the second, refined self-consistent run, so their difference is less sure.", "r²SCAN": -0.017, "PBEsol": -0.016, "LAK": -0.017}], "agreement": {"margin": 0.0046, "PBEsol against r²SCAN": {"on_each_member's_sign": {"agree": 21, "disagree": 0, "too_close_to_tell": 2}, "on_each_pair's_order": {"agree": 227, "disagree": 15, "too_close_to_tell": 11}, "mean_difference": 0.00735, "mean_absolute_difference_as_percent_of_the_mean_size": 11.4, "mean_absolute_difference_in_changes_between_members_as_percent_of_their_mean_size": 18.4}, "LAK against r²SCAN": {"on_each_member's_sign": {"agree": 17, "disagree": 0, "too_close_to_tell": 1}, "on_each_pair's_order": {"agree": 146, "disagree": 0, "too_close_to_tell": 7}, "mean_difference": 0.0015, "mean_absolute_difference_as_percent_of_the_mean_size": 3.2, "mean_absolute_difference_in_changes_between_members_as_percent_of_their_mean_size": 3.7}, "LDA against r²SCAN": {"on_each_member's_sign": {"agree": 4, "disagree": 0, "too_close_to_tell": 1}, "on_each_pair's_order": {"agree": 8, "disagree": 2}, "mean_difference": 0.0458, "mean_absolute_difference_as_percent_of_the_mean_size": 45.8, "mean_absolute_difference_in_changes_between_members_as_percent_of_their_mean_size": 34.5}}}, {"quantity": "the added specific resistance at 2.47 guests per nm², in fΩ m²", "methods_and_checks": [{"for": ["Ag", "Al", "B", "C", "Cl", "F", "H", "Mg", "N", "Ni", "O", "P", "S", "Sc", "Si", "Ta", "Ti", "W", "Zn"], "about": "Landauer transmission from plane-wave DFT, in r²SCAN, PBEsol and LAK (the meta-GGA of Lebeda, Aschebrock and Kümmel), across one flat, ordered boundary that r²SCAN relaxed from potentials' proposals. The resistance leaves out the perfect crystals' ballistic one. We found no usable measurement of what a known amount of an impurity adds to a boundary's resistance. On elemental metals' clean boundaries this method missed its lab check, as in earlier studies, since real polycrystals resisted up to several times as much. The guests are an ordered array, relaxed from the lowest site that a dilute search found."}, {"for": ["Co", "Mn", "Mo", "Ru"], "about": "The resistance leaves out the perfect crystals' ballistic one. We found no usable measurement of what a known amount of an impurity adds to a boundary's resistance. On elemental metals' clean boundaries this method missed its lab check, as in earlier studies, since real polycrystals resisted up to several times as much. The guests are an ordered array, relaxed from the lowest site that a dilute search found."}], "members": [{"member": "Ag", "note": "The clean boundary has 0.153 fΩ m² in r²SCAN.", "r²SCAN": 0.016, "PBEsol": 0.015, "LAK": 0.018}, {"member": "Al", "note": "The clean boundary has 0.153 fΩ m² in r²SCAN. The methods differ by more than twofold on what the guest adds, so its size is unsettled. In r²SCAN and PBEsol and LAK this cell or the clean one lacks the second, refined self-consistent run, so their difference is less sure.", "r²SCAN": -0.001, "PBEsol": -0.005, "LAK": 0.005}, {"member": "B", "note": "The clean boundary has 0.153 fΩ m² in r²SCAN. In r²SCAN and PBEsol and LAK this cell or the clean one lacks the second, refined self-consistent run, so their difference is less sure.", "r²SCAN": 0.076, "PBEsol": 0.073, "LAK": 0.082}, {"member": "C", "note": "The clean boundary has 0.153 fΩ m² in r²SCAN.", "r²SCAN": 0.336, "PBEsol": 0.328, "LAK": 0.349}, {"member": "Cl", "note": "The clean boundary has 0.153 fΩ m² in r²SCAN.", "r²SCAN": 0.382, "PBEsol": 0.365, "LAK": 0.394}, {"member": "Co", "r²SCAN": 0.006, "PBEsol": 0.176, "LDA": 0.187}, {"member": "F", "note": "The clean boundary has 0.153 fΩ m² in r²SCAN.", "r²SCAN": 0.235, "PBEsol": 0.225, "LAK": 0.24}, {"member": "H", "note": "The clean boundary has 0.153 fΩ m² in r²SCAN. In r²SCAN and PBEsol and LAK this cell or the clean one lacks the second, refined self-consistent run, so their difference is less sure.", "r²SCAN": 0.054, "PBEsol": 0.044, "LAK": 0.059}, {"member": "Mg", "note": "The clean boundary has 0.153 fΩ m² in r²SCAN. In r²SCAN and PBEsol and LAK this cell or the clean one lacks the second, refined self-consistent run, so their difference is less sure.", "r²SCAN": -0.002, "PBEsol": -0.001, "LAK": -0.005}, {"member": "Mn", "r²SCAN": 0.027, "PBEsol": 0.062, "LDA": 0.075}, {"member": "Mo", "r²SCAN": 0.454, "PBEsol": 0.496, "LDA": 0.501}, {"member": "N", "note": "The clean boundary has 0.153 fΩ m² in r²SCAN. In r²SCAN and PBEsol and LAK this cell or the clean one lacks the second, refined self-consistent run, so their difference is less sure.", "r²SCAN": 0.398, "PBEsol": 0.387, "LAK": 0.404}, {"member": "Ni", "note": "The clean boundary has 0.153 fΩ m² in r²SCAN. In r²SCAN the guest hardly binds to this boundary, if at all, so it wouldn't gather there. Its site lies 3.3 Å from the plane, inside a grain.", "r²SCAN": 0.04, "PBEsol": 0.04, "LAK": 0.042}, {"member": "O", "note": "The clean boundary has 0.153 fΩ m² in r²SCAN.", "r²SCAN": 0.325, "PBEsol": 0.314, "LAK": 0.329}, {"member": "P", "note": "The clean boundary has 0.153 fΩ m² in r²SCAN. In r²SCAN and PBEsol and LAK this cell or the clean one lacks the second, refined self-consistent run, so their difference is less sure.", "r²SCAN": 0.191, "PBEsol": 0.176, "LAK": 0.207}, {"member": "Ru", "r²SCAN": 0.24, "PBEsol": 0.295, "LDA": 0.298}, {"member": "S", "note": "The clean boundary has 0.153 fΩ m² in r²SCAN.", "r²SCAN": 0.3, "PBEsol": 0.279, "LAK": 0.317}, {"member": "Sc", "note": "The clean boundary has 0.153 fΩ m² in r²SCAN. In r²SCAN and PBEsol and LAK this cell or the clean one lacks the second, refined self-consistent run, so their difference is less sure.", "r²SCAN": 0.149, "PBEsol": 0.156, "LAK": 0.147}, {"member": "Si", "note": "The clean boundary has 0.153 fΩ m² in r²SCAN. In r²SCAN and PBEsol and LAK this cell or the clean one lacks the second, refined self-consistent run, so their difference is less sure.", "r²SCAN": 0.113, "PBEsol": 0.102, "LAK": 0.126}, {"member": "Ta", "note": "The clean boundary has 0.153 fΩ m² in r²SCAN. In r²SCAN and PBEsol and LAK this cell or the clean one lacks the second, refined self-consistent run, so their difference is less sure.", "r²SCAN": 0.402, "PBEsol": 0.402, "LAK": 0.398}, {"member": "Ti", "note": "The clean boundary has 0.153 fΩ m² in r²SCAN. In r²SCAN and PBEsol and LAK this cell or the clean one lacks the second, refined self-consistent run, so their difference is less sure.", "r²SCAN": 0.312, "PBEsol": 0.319, "LAK": 0.307}, {"member": "W", "note": "The clean boundary has 0.153 fΩ m² in r²SCAN. In r²SCAN and PBEsol and LAK this cell or the clean one lacks the second, refined self-consistent run, so their difference is less sure.", "r²SCAN": 0.489, "PBEsol": 0.484, "LAK": 0.49}, {"member": "Zn", "note": "The clean boundary has 0.153 fΩ m² in r²SCAN. In r²SCAN and PBEsol and LAK this cell or the clean one lacks the second, refined self-consistent run, so their difference is less sure.", "r²SCAN": -0.024, "PBEsol": -0.024, "LAK": -0.024}], "agreement": {"margin": 0.0046, "PBEsol against r²SCAN": {"on_each_member's_sign": {"agree": 21, "disagree": 0, "too_close_to_tell": 2}, "on_each_pair's_order": {"agree": 237, "disagree": 12, "too_close_to_tell": 4}, "mean_difference": 0.00826, "mean_absolute_difference_as_percent_of_the_mean_size": 9.7, "mean_absolute_difference_in_changes_between_members_as_percent_of_their_mean_size": 16.4}, "LAK against r²SCAN": {"on_each_member's_sign": {"agree": 17, "disagree": 0, "too_close_to_tell": 2}, "on_each_pair's_order": {"agree": 167, "disagree": 1, "too_close_to_tell": 3}, "mean_difference": 0.00495, "mean_absolute_difference_as_percent_of_the_mean_size": 3.2, "mean_absolute_difference_in_changes_between_members_as_percent_of_their_mean_size": 4.0}, "LDA against r²SCAN": {"on_each_member's_sign": {"agree": 4, "disagree": 0}, "on_each_pair's_order": {"agree": 5, "disagree": 1}, "mean_difference": 0.0835, "mean_absolute_difference_as_percent_of_the_mean_size": 45.9, "mean_absolute_difference_in_changes_between_members_as_percent_of_their_mean_size": 26.5}}}, {"quantity": "the added specific resistance at 4.95 guests per nm², in fΩ m²", "methods_and_checks": [{"for": ["Ag", "Al", "B", "C", "Cl", "F", "H", "Mg", "N", "Ni", "O", "P", "S", "Sc", "Si", "Ta", "Ti", "W", "Zn"], "about": "Landauer transmission from plane-wave DFT, in r²SCAN, PBEsol and LAK (the meta-GGA of Lebeda, Aschebrock and Kümmel), across one flat, ordered boundary that r²SCAN relaxed from potentials' proposals. The resistance leaves out the perfect crystals' ballistic one. We found no usable measurement of what a known amount of an impurity adds to a boundary's resistance. On elemental metals' clean boundaries this method missed its lab check, as in earlier studies, since real polycrystals resisted up to several times as much. The guests are an ordered array, relaxed from the lowest site that a dilute search found."}, {"for": ["Co", "Mn", "Mo", "Ru"], "about": "The resistance leaves out the perfect crystals' ballistic one. We found no usable measurement of what a known amount of an impurity adds to a boundary's resistance. On elemental metals' clean boundaries this method missed its lab check, as in earlier studies, since real polycrystals resisted up to several times as much. The guests are an ordered array, relaxed from the lowest site that a dilute search found."}], "members": [{"member": "Ag", "note": "The clean boundary has 0.153 fΩ m² in r²SCAN.", "r²SCAN": 0.036, "PBEsol": 0.034, "LAK": 0.041}, {"member": "Al", "note": "The clean boundary has 0.153 fΩ m² in r²SCAN. In r²SCAN and PBEsol and LAK this cell or the clean one lacks the second, refined self-consistent run, so their difference is less sure.", "r²SCAN": 0.047, "PBEsol": 0.038, "LAK": 0.063}, {"member": "B", "note": "The clean boundary has 0.153 fΩ m² in r²SCAN. In r²SCAN and PBEsol and LAK this cell or the clean one lacks the second, refined self-consistent run, so their difference is less sure.", "r²SCAN": 0.225, "PBEsol": 0.224, "LAK": 0.236}, {"member": "C", "note": "The clean boundary has 0.153 fΩ m² in r²SCAN.", "r²SCAN": 0.558, "PBEsol": 0.539, "LAK": 0.589}, {"member": "Cl", "note": "The clean boundary has 0.153 fΩ m² in r²SCAN. From its start at the searched site the grains slid by 0.6 Å, and neighbours' distances changed by up to 0.8 Å. So the boundary has changed its form, and the added resistance includes that.", "r²SCAN": 0.733, "PBEsol": 0.664, "LAK": 0.774}, {"member": "Co", "note": "The clean boundary has 0.153 fΩ m² in r²SCAN. The methods differ by more than twofold on what the guest adds, so its size is unsettled. What a magnetic guest adds has differed up to tenfold between our functionals, and the main one needn't be the best. Outside MoSi2, our only test of such guests is that leaving out the refined run moved six by about 1% of the clean boundary's resistance, or less.", "r²SCAN": 0.029, "PBEsol": 0.31, "LDA": 0.286}, {"member": "F", "note": "The clean boundary has 0.153 fΩ m² in r²SCAN. From its start at the searched site the grains slid by 0.6 Å, and neighbours' distances changed by up to 0.4 Å. So the boundary has changed its form, and the added resistance includes that.", "r²SCAN": 0.584, "PBEsol": 0.54, "LAK": 0.604}, {"member": "H", "note": "The clean boundary has 0.153 fΩ m² in r²SCAN. In r²SCAN and PBEsol and LAK this cell or the clean one lacks the second, refined self-consistent run, so their difference is less sure.", "r²SCAN": 0.114, "PBEsol": 0.102, "LAK": 0.123}, {"member": "Mg", "note": "The clean boundary has 0.153 fΩ m² in r²SCAN. In r²SCAN and PBEsol and LAK this cell or the clean one lacks the second, refined self-consistent run, so their difference is less sure.", "r²SCAN": 0.0, "PBEsol": 0.0, "LAK": -0.001}, {"member": "Mn", "r²SCAN": 0.047, "PBEsol": 0.095, "LDA": 0.11}, {"member": "Mo", "r²SCAN": 0.573, "PBEsol": 0.743, "LDA": 0.741}, {"member": "N", "note": "The clean boundary has 0.153 fΩ m² in r²SCAN. In r²SCAN and PBEsol and LAK this cell or the clean one lacks the second, refined self-consistent run, so their difference is less sure.", "r²SCAN": 0.8, "PBEsol": 0.76, "LAK": 0.827}, {"member": "Ni", "note": "The clean boundary has 0.153 fΩ m² in r²SCAN. In r²SCAN the guest hardly binds to this boundary, if at all, so it wouldn't gather there. Its site lies 3.3 Å from the plane, inside a grain.", "r²SCAN": 0.094, "PBEsol": 0.093, "LAK": 0.096}, {"member": "O", "note": "The clean boundary has 0.153 fΩ m² in r²SCAN.", "r²SCAN": 0.766, "PBEsol": 0.717, "LAK": 0.793}, {"member": "P", "note": "The clean boundary has 0.153 fΩ m² in r²SCAN. In r²SCAN and PBEsol and LAK this cell or the clean one lacks the second, refined self-consistent run, so their difference is less sure.", "r²SCAN": 0.34, "PBEsol": 0.311, "LAK": 0.373}, {"member": "Ru", "r²SCAN": 0.465, "PBEsol": 0.475, "LDA": 0.477}, {"member": "S", "note": "The clean boundary has 0.153 fΩ m² in r²SCAN. From its start at the searched site the grains slid by 0.4 Å, and neighbours' distances changed by up to 0.4 Å. So the boundary has changed its form, and the added resistance includes that.", "r²SCAN": 0.509, "PBEsol": 0.466, "LAK": 0.546}, {"member": "Sc", "note": "The clean boundary has 0.153 fΩ m² in r²SCAN. In r²SCAN and PBEsol and LAK this cell or the clean one lacks the second, refined self-consistent run, so their difference is less sure.", "r²SCAN": 0.18, "PBEsol": 0.187, "LAK": 0.176}, {"member": "Si", "note": "The clean boundary has 0.153 fΩ m² in r²SCAN. In r²SCAN and PBEsol and LAK this cell or the clean one lacks the second, refined self-consistent run, so their difference is less sure.", "r²SCAN": 0.272, "PBEsol": 0.253, "LAK": 0.297}, {"member": "Ta", "note": "The clean boundary has 0.153 fΩ m² in r²SCAN. In r²SCAN and PBEsol and LAK this cell or the clean one lacks the second, refined self-consistent run, so their difference is less sure.", "r²SCAN": 0.58, "PBEsol": 0.59, "LAK": 0.577}, {"member": "Ti", "note": "The clean boundary has 0.153 fΩ m² in r²SCAN. In r²SCAN and PBEsol and LAK this cell or the clean one lacks the second, refined self-consistent run, so their difference is less sure.", "r²SCAN": 0.406, "PBEsol": 0.421, "LAK": 0.401}, {"member": "W", "note": "The clean boundary has 0.153 fΩ m² in r²SCAN. In r²SCAN and PBEsol and LAK this cell or the clean one lacks the second, refined self-consistent run, so their difference is less sure.", "r²SCAN": 0.816, "PBEsol": 0.804, "LAK": 0.841}, {"member": "Zn", "note": "The clean boundary has 0.153 fΩ m² in r²SCAN. In r²SCAN and PBEsol and LAK this cell or the clean one lacks the second, refined self-consistent run, so their difference is less sure.", "r²SCAN": -0.019, "PBEsol": -0.019, "LAK": -0.017}], "agreement": {"margin": 0.0046, "PBEsol against r²SCAN": {"on_each_member's_sign": {"agree": 22, "disagree": 0, "too_close_to_tell": 1}, "on_each_pair's_order": {"agree": 234, "disagree": 13, "too_close_to_tell": 6}, "mean_difference": 0.00835, "mean_absolute_difference_as_percent_of_the_mean_size": 10.9, "mean_absolute_difference_in_changes_between_members_as_percent_of_their_mean_size": 19.4}, "LAK against r²SCAN": {"on_each_member's_sign": {"agree": 18, "disagree": 0, "too_close_to_tell": 1}, "on_each_pair's_order": {"agree": 169, "disagree": 1, "too_close_to_tell": 1}, "mean_difference": 0.0157, "mean_absolute_difference_as_percent_of_the_mean_size": 4.6, "mean_absolute_difference_in_changes_between_members_as_percent_of_their_mean_size": 5.2}, "LDA against r²SCAN": {"on_each_member's_sign": {"agree": 4, "disagree": 0}, "on_each_pair's_order": {"agree": 5, "disagree": 1}, "mean_difference": 0.125, "mean_absolute_difference_as_percent_of_the_mean_size": 44.9, "mean_absolute_difference_in_changes_between_members_as_percent_of_their_mean_size": 41.0}}}]}